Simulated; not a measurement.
{"step": "AlH(CH3)2* → Al(CH3)2* + H*", "covered_by": "(Cp)*, 4 in the cell, or 2.4 a nm²", "abbreviations": {"Cp": "cyclopentadienyl, C5H5"}, "face": "NiAl(110)", "about": "Part of a network of reactions for the thermal atomic layer deposition of NiAl on itself. The slab was cut from the crystal at rev-vdW-DF2's lattice (a = 2.881 Å), and is 6.2 Å thick, with its lowest 50% of atoms held and Al and Ni outermost. In rev-vdW-DF2 it had the lowest surface energy of 8 endings of 5 low-index faces that aren't polar, each in its smallest cell, at chemical potentials midway between those of the film's equilibria with its two neighbouring solids. In rev-vdW-DF2's tests of this slab with Cl, CO and an adatom, a finer k-mesh than the energies' moved an energy of adsorption by up to 0.02 eV (1.2%), a wider cell (where the site was the same) by 0.01 eV (1.1%), and more held layers by 0.04 eV (2.9%), where the percentages are of those energies' mean size.", "method": "Plane-wave PAW DFT in our DFT code. rev-vdW-DF2 made the structures and vibrations, from starts that learned potentials proposed, and r²SCAN+rVV10, optB88-vdW and RPBE are single points on those structures. optB88-vdW is close kin to rev-vdW-DF2, so their agreement shows little. RPBE has no dispersion, so it binds large fragments too weakly, to the slab and to each other. A star marks what is adsorbed. Energies are electronic, with no zero-point energy unless they say so. PET-MAD ran with D3 dispersion. The slab is Al56Ni56, with its lowest 56 atoms held, in a cell of 1.64 nm² by 22.5 Å, with a dipole correction. Its k-mesh is 2×2 shifted for structures and 3×3 for energies, which are extrapolated from a Gaussian smearing of 0.2 eV. Each energy had a search for lower electronic states. rev-vdW-DF2's also tested for a magnet, and the other methods have spin only where it found one. In a bond or a structure the slab's atoms are marked (s) and the layer's (l), and z is from the slab's highest atom under the layer alone. Atoms count as bonded within 1.22 times the sum of their covalent radii plus 0.1 Å, and hollows of different stacking aren't told apart. Wavenumbers are with the slab held still, so by the reduced mass the stretch of a bond to one of its atoms is too low, by up to about half where that atom is much the lighter. The layer is held still too, so the stretch of a heavy atom's bond to one of its light atoms can be several times too low. The layer's copies are spectators, and whatever the equation names is added to them. Every structure has that same count, which stay whole on the slab but are arranged anew, and its energy is taken against the layer alone, as its own search arranged it, which needn't be the lowest way. What is added can squeeze the spectators into the rest of a small cell, which can cost more than on a wide face at this coverage. Only a metal atom that is added, bare or in a complex, may bond to spectators, and not if one of its ligands is their like. Any other bond to one counts as another species, and so as another step. Whether such a layer would form, or last at a process's temperature, isn't tested here. Each reactant and product is at its lowest found, in a cell of its own with the whole layer. But AlH(CH3)2* was sought by landing the free molecule, so a lower form may lie behind a barrier. A path may pass through such a form, and the values still count from the given one.", "the_layer_alone_in_rev-vdW-DF2": {"copies_by_their_bonds": {"C to 1 Al; C to 1 Al and 1 Ni; C to 1 Ni (×3)": 2, "C to 1 Al; C to 1 Ni": 2}}, "search": "The learned potential PET-MAD began 18 scans and 40 guesses with the bonds half made, tried tops in 64 further arrangements of the spectators, and refined the lowest. DFT tried 2 of its lowest paths, and a lower one may exist. Moves between sites, of the spectators too, are taken to be faster than the step.", "known_errors": ["Against 15 barriers of small molecules on Ru, Rh, Ir and NiAl, derived from measurements (three are those of functionals that match molecular beams, one of them RPBE), the mean absolute error was 0.41 eV (46% of the mean size) in rev-vdW-DF2, 0.50 (55%) in r²SCAN+rVV10, 0.35 (39%) in optB88-vdW and 0.16 (18%) in RPBE. On average rev-vdW-DF2 put the 7 from the gas 0.56 eV (77%) too low, the 5 splittings on the surface 0.29 eV (31%) too low and the 3 recombinations 0.28 eV (22%) too high. In rev-vdW-DF2, 29 differences between them of over 0.2 eV (0.87 on average) were 58% off, and 86% had the right sign. So rev-vdW-DF2 missed our pass mark (0.2 eV and 25%, with differences under 50% off and 85% right in sign). RPBE met it. Trends between faces are barely tested. No measured case had a halogen, a precursor or a large ligand, or was on Mo or a silicide.", "In all 26 whole reactions that were checked against tabulated enthalpies (of metal halides, carbonyls and RuO₄), all four methods put the way from the gaseous precursor to the film too far uphill, by a mean 1.6 to 1.9 eV a molecule (47% to 57% of the mean size). Their spread doesn't show this error, and how it's shared among the steps is unknown.", "That check is of clean faces. Among spectators only two values were checked, water's binding among O on Ru and CO's barrier to burning among O on Rh (with 0.44 of a layer, against the measured 0.5), and the mean absolute error was 0.18 eV (20% of the mean size) in rev-vdW-DF2, 0.33 (37%) in r²SCAN+rVV10, 0.18 (21%) in optB88-vdW and 0.27 (30%) in RPBE. These are too few for a pass.", "A lower arrangement may exist. A fragment that is no step's reactant has seldom had such a start.", "Of 161 random states and tops on covered faces, a search twice as long from another seed found one lower by over 0.1 eV for 29 (18%), by 1.12 eV at most, and only a higher one for 25. It found one for 1 of the 2 that had none.", "In 14 random cases with no spin in the narrower cells, VASP's r²SCAN+rVV10 gave the saddles' heights over their two ends within 0.008 eV of this program's on average (1.0% of their mean size), and 0.04 eV at worst."], "outcome": "The top is a saddle that was converged on DFT's forces, with a negative curvature along its mode. DFT relaxations from its two sides gave the structures before and after it. Those could stop at 0.05 eV/Å, so either may be a shelf and no true minimum.", "top_above_the_reactants_eV": {"covered": {"rev-vdW-DF2": 0.14, "r²SCAN+rVV10": 0.11, "optB88-vdW": 0.19, "RPBE": 0.14, "range": "0.08 eV, 55% of their mean size (0.08 eV without RPBE)"}, "clean": {"rev-vdW-DF2": 0.06, "r²SCAN+rVV10": 0.05, "optB88-vdW": 0.08, "RPBE": 0.06}}, "top_above_the_free_molecule_eV": {"covered": {"rev-vdW-DF2": -1.6, "r²SCAN+rVV10": -1.94, "optB88-vdW": -1.55, "RPBE": -0.44, "range": "1.50 eV, 108% of their mean size (0.39 eV without RPBE)", "signs": "agree"}, "clean": {"rev-vdW-DF2": -1.72, "r²SCAN+rVV10": -2.04, "optB88-vdW": -1.64, "RPBE": -1.01}}, "top_above_the_products_eV": {"covered": {"rev-vdW-DF2": 0.22, "r²SCAN+rVV10": 0.31, "optB88-vdW": 0.19, "RPBE": 0.16, "range": "0.15 eV, 68% of their mean size (0.12 eV without RPBE)"}, "clean": {"rev-vdW-DF2": 0.17, "r²SCAN+rVV10": 0.19, "optB88-vdW": 0.15, "RPBE": 0.17}}, "reaction_energy_eV": {"covered": {"rev-vdW-DF2": -0.08, "r²SCAN+rVV10": -0.2, "optB88-vdW": 0.0, "RPBE": -0.02, "range": "0.20 eV, of values near zero (0.20 eV without RPBE)", "signs": "too near zero to tell"}, "clean": {"rev-vdW-DF2": -0.1, "r²SCAN+rVV10": -0.14, "optB88-vdW": -0.07, "RPBE": -0.11}}, "rise_of_the_top_from_the_clean_face_eV": {"rev-vdW-DF2": 0.12, "r²SCAN+rVV10": 0.1, "optB88-vdW": 0.09, "RPBE": 0.57, "range": "0.48 eV, 218% of their mean size (0.03 eV without RPBE)", "signs": "agree"}, "rates": {"about": "By transition-state theory, at kT/h over the highest in free energy of the top and the two sides, with no tunnelling, diffusion or count of equivalent paths. Where two fragments meet, a constant is per site, and is to be multiplied by both coverages. The adsorbate's atoms vibrate harmonically on a rigid slab, with imaginary modes and those under 50 cm⁻¹ raised to that, which understates the entropy of what is loosely bound. They leave out the layer's own vibrations and the entropy of its arrangements.", "°C": [200, 300, 400], "forward": {"rev-vdW-DF2_zero_point_change_to_the_top_eV": -0.05, "rev-vdW-DF2_prefactor_over_the_top_at_300_°C_per_s": "1.1e+13", "log10_rate_constant_per_s": {"rev-vdW-DF2": [12.0, 12.2, 12.4], "r²SCAN+rVV10": [12.3, 12.5, 12.6], "optB88-vdW": [11.5, 11.8, 12.1], "RPBE": [12.1, 12.3, 12.4], "range": [0.8, 0.7, 0.5], "range_without_RPBE": [0.8, 0.7, 0.5]}}, "backward": {"rev-vdW-DF2_zero_point_change_to_the_top_eV": -0.06, "rev-vdW-DF2_prefactor_over_the_top_at_300_°C_per_s": "6.6e+13", "log10_rate_constant_per_s": {"rev-vdW-DF2": [12.0, 12.4, 12.7], "r²SCAN+rVV10": [11.1, 11.6, 12.0], "optB88-vdW": [12.3, 12.7, 12.9], "RPBE": [12.6, 12.9, 13.1], "range": [1.5, 1.3, 1.1], "range_without_RPBE": [1.2, 1.1, 0.9]}}, "from_the_gas": {"about": "Of an ideal gas that is trapped at every collision, and then either leaves or takes this step, on 15 sites a nm². It assumes a free way to where the path begins, which may be a ready hole in the layer, so the real chance may be orders of magnitude lower.", "collisions_per_site_and_s_at_10_Pa": [11000.0, 9600.0, 8900.0], "log10_chance_per_collision_if_the_way_in_is_free": {"rev-vdW-DF2": [0.0, 0.0, 0.0], "r²SCAN+rVV10": [0.0, 0.0, 0.0], "optB88-vdW": [0.0, 0.0, 0.0], "RPBE": [-0.9, -1.5, -1.9], "range": [0.9, 1.5, 1.9], "range_without_RPBE": [0.0, 0.0, 0.0]}}}, "in_rev-vdW-DF2": {"apart": {"AlH(CH3)2*": "Al to 2 Al and 2 Ni; H to 1 Ni", "Al(CH3)2*": "Al to 2 Al and 2 Ni", "H*": "H to 1 Al and 2 Ni"}, "along_the_path": {"before": {"eV_against_the_top_on_the_structures_mesh": -0.16, "parting_Al1–H10_Å": 1.87, "bonded": "Al to 2 Al and 2 Ni; H to 1 Ni"}, "top": {"eV_against_the_top_on_the_structures_mesh": 0.0, "parting_Al1–H10_Å": 2.78, "bonded": "Al to 2 Al and 2 Ni; H to 1 Al and 1 Ni"}, "after": {"eV_against_the_top_on_the_structures_mesh": -0.07, "parting_Al1–H10_Å": 3.32, "bonded": "Al to 2 Al and 2 Ni; H to 1 Al and 2 Ni"}}, "at_the_top": {"bonds_to_the_slab_Å": {"Al1–Ni(s)": [2.45, 2.59], "Al1–Al(s)": [2.9, 2.97], "H10–Ni(s)": [1.57], "H10–Al(s)": [1.96]}, "own_bonds_Å": {"Al1–C2": 2.0, "Al1–C6": 2.0}, "bader_charge_e": 0.03, "bader_charges_e": {"Al1": 1.95, "C2": -0.69, "C6": -0.69}, "work_function_eV": {"the_layer_alone": 3.81, "with_it": 3.94}, "wavenumbers_cm-1": "248i 69 89 104 144 152 175 182 209 229 541 548 568 604 617 625 718 1153 1162 1385 1389 1395 1404 1570 2894 2899 2957 2961 2982 2995", "to_the_nearest_spectators_Å": ["H7–H(l) 2.24", "C6–H(l) 2.52", "C2–H(l) 2.63"], "structure_Å": "Al1 0.00 0.00 1.90; C2 0.83 -1.37 3.11; H3 1.39 -0.87 3.92; H4 -0.01 -1.91 3.59; H5 1.48 -2.13 2.66; C6 -1.04 1.21 3.11; H7 -1.62 2.02 2.64; H8 -0.41 1.65 3.91; H9 -1.77 0.55 3.61; H10 1.80 1.90 0.97; Al(s) 1.33 -1.56 -0.15; Al(s) -1.11 1.79 -0.19; Ni(s) -0.97 -0.64 -0.26; Ni(s) 1.27 0.95 -0.15; Al(s) 1.34 3.42 -0.19; H(l) -3.30 3.45 3.03; H(l) 0.29 3.16 2.22; H(l) 3.30 -0.82 2.41"}}, "notes": ["Some of the clean face's values are from a cell of another width."], "doubts": ["The barrier to getting through the layer from the gas has no estimate here, and may be what limits this step."], "run_times": ["a search for a fragment's layers with the learned potential PET-MAD (212 atoms): 7,617 s on 16 vCPUs (AMD EPYC).", "anneals by molecular dynamics, and relaxations with a learned potential, and not DFT (152 atoms): 133 s on one shared H100.", "relaxations with a learned potential, and not DFT (152 atoms): 2 s on one shared H100.", "rev-vdW-DF2 relaxation of a slab in our DFT code, 5 runs (152 atoms): 160 to 444 s each on 16 vCPUs (AMD EPYC).", "rev-vdW-DF2 single point on a slab in our DFT code, with a search for lower electronic states, 4 runs (152 to 162 atoms): 60 to 1,319 s each on 16 vCPUs (AMD EPYC, Intel Xeon).", "a search for a fragment's poses with the learned potential PET-MAD (122 atoms): 1,419 s on 16 vCPUs (AMD EPYC).", "a search for a step's saddles with the learned potential PET-MAD, 2 runs (122 to 162 atoms): 492 to 962 s each on 16 vCPUs (AMD EPYC, Intel Xeon).", "a search for a fragment's poses among spectators with the learned potential PET-MAD (162 atoms): 1,454 s on 16 vCPUs (Intel Xeon).", "rev-vdW-DF2 search for a saddle and its ends in our DFT code, with the learned potential PET-MAD choosing the steps (162 atoms): 1,005 s on 16 vCPUs (AMD EPYC).", "r²SCAN+rVV10 single point on a slab in our DFT code, with a search for lower electronic states, 2 runs (152 to 162 atoms): 359 to 768 s each on 16 vCPUs (AMD EPYC, Intel Xeon).", "optB88-vdW single point on a slab in our DFT code, with a search for lower electronic states, 2 runs (152 to 162 atoms): 93 to 313 s each on 16 vCPUs (AMD EPYC, Intel Xeon).", "RPBE single point on a slab in our DFT code, with a search for lower electronic states, 2 runs (152 to 162 atoms): 105 to 106 s each on 16 vCPUs (AMD EPYC, Intel Xeon).", "rev-vdW-DF2 force constants of an adsorbate by finite differences in our DFT code, 2 runs (162 atoms): 1,060 to 1,386 s each on 16 vCPUs (AMD EPYC, Intel Xeon)."]}